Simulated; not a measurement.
{"film": "amorphous In–Ga oxide (In:Ga = 1:1)", "atoms_in_a_cell": {"In": 36, "Ga": 36, "O": 108}, "method": "Plane-wave PAW calculations in our DFT code, on periodic amorphous cells of about 72 metal atoms, which a learned potential quenched and r²SCAN relaxed. The other methods are single points there, and the nuclei are at rest. DD-PBE0 has 1/ε∞ of exact exchange, and HISS is a double range-separated hybrid. DD-RSH-CAM has Thomas and Fermi's range here, counting the d shells, which isn't fitted to ε(q) as the published method's is. In the gaps that share is 0.275 and that range 1.28 Å⁻¹, while for ε∞ DD-PBE0's share is 1.11 over r²SCAN's ε∞ of the cell. The structures are from the one k-point (¼, ¼, ¼), and the levels and masses from a 2×2×2 mesh that includes Γ. Permittivities are by perturbation theory, with the field on a shifted 2×2×2 mesh. The middle of the smooth cutoff is at 540 eV, or 510 in the hybrids and 570 in TASK, and the ageing's trials were at 330.", "film's_making": "The film is modelled by 8 cubic, periodic and stoichiometric cells of 180 atoms, with no surface and no hydrogen of their own. A learned potential cooled each from a melt, at 10 K/ps from 1,900 to 700 K, at no pressure. r²SCAN relaxed the cells to zero pressure, though a cube keeps a shear stress of about 1 GPa, and aged them: it put a vacancy (neutral, and +2) or a proton at each O, or a hydride beside each metal atom, relaxed, undid that and relaxed again, and kept any form that was over 0.04 eV lower with no O–O or metal–metal bond. A wider search can still find lower ones. A sputtered or ALD film isn't made so, and its structure may differ.", "definitions": "The gap is from the highest filled level to the lowest empty one. The former is a localised tail state, so it isn't a Tauc gap. An edge's zero is the electrostatic potential within 0.5 Å of the O nuclei, less the free atom's, as a mean. It depends on the PAW datasets, so only changes between films in one method mean anything. Those aren't band offsets, since the zero moves with O's neighbours, as a core level does. The mass is the mean of three at the conduction band's minimum, with no carriers. The ions' part is harmonic and at fixed strain, and one soft mode can raise it greatly, so a film's is its cells' median. A metal atom is bonded to each O within 2.65 Å for In, 2.4 for Ga and 2.5 for Zn. The number of atoms that a state is spread over is the inverse of the sum of their shares' squares. Bragg strength is the mean of the three largest |⟨exp(ik·r)⟩|², and crystal-like atoms are counted by Steinhardt's q₆, each for the more ordered of the cations and the anions. A cell that passed 0.35 or 25% was dropped.", "known_errors": "In one cell of InGaZnO₄, Γ alone gave gaps within 0.05 eV (1.1%) of this mesh's in r²SCAN, TASK, HSE06, PBE0, DD-RSH-CAM and G₀W₀, and finer meshes raised r²SCAN's ε∞ by 0.4%. G₀W₀'s gap there, at Γ, was 21% wider from HSE06 than from r²SCAN. Before any ageing, eight cells of InGaZnO₄ that were three times as large had mean gaps at Γ 11 ± 4% narrower in r²SCAN and 7 ± 2% in HSE06 than eight of this size (with standard errors). So the gap isn't converged in size, probably since a larger cell holds a deeper tail state. In r²SCAN those cells were 1.3 ± 0.8% denser, and their mean bonds 0.1 to 0.2% longer. For ten cells drawn at random across the films, r²SCAN in VASP (at 600 eV, with its own PAW datasets) gave gaps at Γ 1.2 to 2.7% narrower than our DFT code's, and pressures of 0.8 to 1.1 GPa, which our DFT code's stiffnesses turn into 0.8 to 1.2% more volume. With harder datasets, at 750 eV and Γ alone, one of them had −0.6 GPa.", "lab_check": "Against measured films, r²SCAN's densities of InGaZnO₄, In₂O₃ and Ga₂O₃ were 2.3% off and the peaks of six bond lengths 0.9% (root mean squares), within our bars of 5 and 2%. Ten measured gaps, of eight compositions from In:Ga:Zn 1:0:1 to Ga₂O₃, were compared with the nearest of ours. On average HSE06's were 21% too narrow, which misses our bar of 15%, r²SCAN's 56%, TASK's 25% and those of G₀W₀ on r²SCAN 6%, while HISS's were 8% too wide, DD-PBE0's 9% and DD-RSH-CAM's 34%. A measured gap is an extrapolated onset, which leaves out the tail states that set these. HSE06's changes with composition were off by 18% of the measured changes (0.14 eV), within our bar of 50%. With no bar set, for InGaZnO₄ and Ga₂O₃ the root of DD-PBE0's ε∞ was 3 to 5% under the refractive index at 620 to 980 nm, and that ε∞ with the ions' part was 1 and 10% over the static permittivity. The masses and edges weren't checked.", "cell": 3, "structure_in_r²SCAN": {"cube's_side_Å": 13.1988, "positions_Å": ["In 0.004 1.942 12.552", "In 7.009 7.549 0.259", "In 12.839 10.465 9.922", "In 7.781 1.590 10.804", "In 2.864 5.888 2.630", "In 7.553 10.798 5.730", "In 0.664 10.811 4.701", "In 2.937 9.802 10.261", "In 11.072 12.111 7.317", "In 4.508 1.204 8.249", "In 10.647 10.289 3.646", "In 11.927 2.682 5.575", "In 4.851 10.040 0.243", "In 8.747 7.828 5.206", "In 12.166 9.054 6.481", "In 10.476 3.887 11.337", "In 6.603 9.639 10.672", "In 3.954 2.661 11.175", "In 8.915 2.878 1.268", "In 1.490 6.857 9.749", "In 8.357 0.287 3.172", "In 1.397 6.214 5.540", "In 4.851 12.633 11.031", "In 4.921 6.922 10.844", "In 3.999 8.985 4.725", "In 2.511 0.771 5.198", "In 5.250 12.274 2.903", "In 9.691 7.272 11.789", "In 1.549 3.380 7.258", "In 12.354 5.766 7.956", "In 9.401 9.345 8.191", "In 12.404 4.984 1.277", "In 7.847 12.416 8.680", "In 12.356 9.659 0.189", "In 9.542 10.364 11.492", "In 4.268 3.789 5.498", "Ga 1.496 0.540 9.831", "Ga 7.419 4.453 11.854", "Ga 3.998 2.329 2.597", "Ga 5.881 6.307 3.403", "Ga 6.921 3.112 3.667", "Ga 2.307 10.307 1.897", "Ga 11.867 2.276 2.303", "Ga 7.461 12.244 0.104", "Ga 13.163 8.004 2.871", "Ga 11.495 13.025 4.479", "Ga 13.180 12.580 1.717", "Ga 5.868 4.224 9.005", "Ga 12.704 6.509 11.643", "Ga 10.217 1.786 8.431", "Ga 10.738 13.188 10.631", "Ga 6.879 5.236 6.521", "Ga 6.943 9.314 3.121", "Ga 0.777 3.634 10.205", "Ga 10.208 7.494 1.894", "Ga 1.274 3.193 3.836", "Ga 1.874 11.692 7.484", "Ga 1.915 8.695 7.437", "Ga 5.621 13.028 5.810", "Ga 9.729 4.365 6.748", "Ga 8.852 6.123 9.121", "Ga 1.587 11.876 12.380", "Ga 7.754 1.877 6.436", "Ga 4.686 10.972 7.842", "Ga 6.023 8.273 7.505", "Ga 10.502 12.959 0.372", "Ga 9.328 5.151 4.047", "Ga 5.073 4.759 0.520", "Ga 2.070 4.603 12.728", "Ga 2.087 7.784 12.950", "Ga 4.060 6.089 7.687", "Ga 6.022 1.649 0.505", "O 11.540 0.543 6.161", "O 0.824 10.089 6.725", "O 4.950 9.530 6.667", "O 11.648 11.074 5.476", "O 9.194 11.725 13.042", "O 5.662 10.207 4.078", "O 2.408 10.136 3.756", "O 8.304 4.230 2.873", "O 6.314 11.804 7.180", "O 4.976 10.809 9.727", "O 1.908 2.942 11.544", "O 10.534 4.249 5.071", "O 10.275 5.560 8.046", "O 8.044 1.929 4.626", "O 8.900 13.063 10.426", "O 8.071 3.605 6.897", "O 11.501 10.204 8.271", "O 7.438 0.829 12.783", "O 0.218 7.394 7.052", "O 4.435 2.983 9.236", "O 7.117 12.208 1.907", "O 10.992 3.072 7.413", "O 10.271 8.330 6.516", "O 4.247 12.917 4.620", "O 2.898 5.058 6.694", "O 9.809 0.937 1.613", "O 5.836 6.130 1.531", "O 12.985 12.326 3.502", "O 6.133 4.840 4.546", "O 8.982 5.445 10.882", "O 11.351 1.595 3.863", "O 2.917 7.796 11.210", "O 2.549 7.990 5.816", "O 1.373 12.453 5.892", "O 11.318 5.637 12.427", "O 12.511 6.792 9.836", "O 7.269 5.589 8.434", "O 1.074 2.143 8.987", "O 9.578 2.546 9.976", "O 9.819 6.861 3.579", "O 11.187 0.847 12.201", "O 0.646 3.805 0.423", "O 7.065 7.612 3.839", "O 5.902 8.178 9.336", "O 6.309 3.489 0.077", "O 6.778 3.441 10.447", "O 8.757 0.908 7.631", "O 2.925 10.254 8.152", "O 12.386 3.162 11.018", "O 2.318 6.166 0.650", "O 2.949 7.411 8.404", "O 9.980 12.258 3.724", "O 5.419 8.536 12.111", "O 0.813 2.303 5.440", "O 4.580 5.547 9.400", "O 0.524 10.484 11.858", "O 1.106 9.014 9.422", "O 7.657 8.875 6.835", "O 5.134 2.541 4.049", "O 0.008 4.682 6.301", "O 12.002 6.887 1.859", "O 4.033 11.168 1.709", "O 7.000 12.539 4.633", "O 3.876 4.034 1.808", "O 6.553 9.242 1.370", "O 5.499 6.739 6.653", "O 9.085 11.309 7.199", "O 6.265 0.383 9.636", "O 8.129 8.805 11.969", "O 1.532 11.886 1.037", "O 3.755 12.577 7.377", "O 0.980 4.822 8.813", "O 3.250 11.262 11.776", "O 2.510 4.511 4.226", "O 5.992 1.364 6.712", "O 1.107 6.722 3.494", "O 7.220 1.961 2.128", "O 1.096 5.475 11.361", "O 11.299 0.355 8.917", "O 0.969 0.266 11.624", "O 6.186 11.346 12.255", "O 8.565 9.753 4.128", "O 2.379 1.795 3.310", "O 4.852 1.192 12.237", "O 4.224 7.115 3.620", "O 3.341 0.570 9.972", "O 0.281 7.827 12.647", "O 6.420 5.987 12.089", "O 2.999 9.031 0.691", "O 3.905 4.598 12.245", "O 3.245 2.188 6.601", "O 0.936 12.137 9.035", "O 11.203 11.421 10.818", "O 12.472 9.014 4.269", "O 8.484 5.810 5.698", "O 12.940 3.702 3.035", "O 10.706 9.263 1.854", "O 5.477 4.186 7.151", "O 10.951 3.477 1.248", "O 8.812 3.375 12.484", "O 12.947 1.162 1.290", "O 8.260 10.502 9.698", "O 9.027 6.912 0.621", "O 4.779 0.943 1.723", "O 9.363 7.805 9.605", "O 0.527 9.413 1.803", "O 11.816 11.724 0.835", "O 10.997 8.891 11.984"], "greatest_shear_stress_from_being_held_cubic_GPa": 1.1}, "network_in_r²SCAN": {"percent_of_atoms_by_their_number_of_bonds": {"In": {"5": 42, "6": 58}, "Ga": {"4": 64, "5": 31, "6": 6}, "O": {"3": 68, "4": 31, "5": 1}}, "bonds'_quartiles_Å": {"In–O": [2.122, 2.169, 2.229], "Ga–O": [1.84, 1.87, 1.912]}, "percent_of_linked_polyhedra_that_share": {"a corner": 78, "an edge": 21, "a face": 0}, "radius_of_a_cell's_widest_void_to_the_nuclei_Å": 2.7, "Bragg_strength": 0.19, "percent_of_crystal-like_atoms": 4, "mean_Bader_charges_e": {"In": 1.96, "Ga": 1.95, "O": -1.3}}, "edge_states_in_HSE06": {"highest_filled": {"atoms_that_it_is_spread_over": 19, "percent_on": {"In": 3, "Ga": 3, "O": 95}}, "lowest_empty": {"atoms_that_it_is_spread_over": 157, "percent_on": {"In": 31, "Ga": 16, "O": 53}}}, "warnings_on_these_values": ["permittivities: soft_polar_mode"], "values": {"gap, in eV": {"r²SCAN": 1.75, "TASK": 2.78, "HSE06": 2.8, "HISS": 3.79, "DD-PBE0": 3.75, "DD-RSH-CAM": 4.48, "G₀W₀ on r²SCAN": 3.22}, "valence edge against a reference at the O atoms, in eV": {"r²SCAN": -10.51, "TASK": -11.08, "HSE06": -11.28, "HISS": -12.34, "DD-PBE0": -11.87, "DD-RSH-CAM": -12.62}, "conduction edge against a reference at the O atoms, in eV": {"r²SCAN": -8.76, "TASK": -8.29, "HSE06": -8.48, "HISS": -8.55, "DD-PBE0": -8.13, "DD-RSH-CAM": -8.14}, "electron's effective mass, in m₀": {"r²SCAN": 0.237, "TASK": 0.29, "HSE06": 0.256}, "optical permittivity ε∞": {"r²SCAN": 3.98, "DD-PBE0": 3.63}, "ions' part of the static permittivity": {"r²SCAN": 9.4}, "density, in g/cm³": {"r²SCAN": 6.05}, "mean In–O bond, in Å": {"r²SCAN": 2.186}, "mean Ga–O bond, in Å": {"r²SCAN": 1.893}, "mean number of bonds of In": {"r²SCAN": 5.58}, "mean number of bonds of Ga": {"r²SCAN": 4.42}, "mean number of bonds of O": {"r²SCAN": 3.33}}, "ageing_in_r²SCAN": {"trials": 400, "of_which_lowered_the_cell": 4, "lower_forms_taken": 1, "each_cell's_fall_in_energy_eV": [0.09], "like_trials_afterwards_at_random_sites": 24, "falls_of_over_0.04_eV_in_those": []}, "note_on_the_runs": "A run of the ageing, or of its test, holds dozens to hundreds of relaxations, of which only the longest gives the steps and atoms below. A figure in a warning there is one run's.", "run_times": ["anneals by molecular dynamics, and relaxations with a learned potential, and not DFT, 7 runs (180 atoms): 117 to 1,114 s each on one shared H100.", "r²SCAN relaxation of the atoms and the volume, in our DFT code, 2 runs (180 atoms): 9 to 11 s each on one H200.", "r²SCAN relaxations that age the cell, in our DFT code, 2 runs (179 to 180 atoms): 388 to 1,218 s each on one H200.", "permittivities by perturbation theory, in r²SCAN and then DD-PBE0, in our DFT code (180 atoms): 201 s on one H200.", "single points in r²SCAN, TASK, HSE06, HISS, DD-PBE0, DD-RSH-CAM, with the search for lower states, in our DFT code (180 atoms): 203 s on one H200.", "G₀W₀ on r²SCAN, in our DFT code (180 atoms): 44 s on one H200.", "effective masses by perturbation theory, in r²SCAN, TASK and HSE06, in our DFT code (180 atoms): 26 s on one H200.", "r²SCAN relaxations that test the cell's ageing, in our DFT code (179 atoms): 106 s on one H200."]}